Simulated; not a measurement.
{"formula": "C13H12BrN3O4", "space_group": "Cc", "property": "spin–orbit splittings at the band edges", "method": {"name": "r²SCAN with spin–orbit coupling", "program": "dft", "known_error": "In our tests on 11 semiconductors with no atom heavier than tellurium, r²SCAN's split-off energies were typically 5% under the measured ones (in Carrier and Wei, arXiv:cond-mat/0403409), while its gaps are usually too narrow, and its spin splittings have had only one test against measurement (Sakano et al., arXiv:1205.3005)."}, "notes": ["The bands, and so the gap, were made self-consistent with spin–orbit coupling, with no atom moved.", "Coordinates of k are in the reciprocal axes of the conventional cell.", "The remaining notes are on the crystal's structure and ground state.", "In a crystal of molecules, the gap in r²SCAN+rVV10 was typically 35 to 45% narrower than by G₀W₀ in our tests."], "values": {"r²SCAN_gap_without_the_coupling_eV": 2.87, "r²SCAN_gap_with_the_coupling_eV": 2.86, "valence_top_at": "near k = (0, 1, 0.38)", "conduction_bottom_at": "near k = (0.33, 0, −0.5)", "valence_spin_splitting_meV": 19, "conduction_spin_splitting_meV": 0, "conduction_spin_splitting_coefficient_α_eV_Å": "under 0.05"}, "structure": {"cell": {"a": 11.81, "b": 19.608, "c": 7.095, "beta": 125.19}, "sites": [["C", "4a", 0, 0.019, 0], ["C", "4a", 0.0059, 0.2059, 0.4541], ["C", "4a", 0.0221, 0.2399, 0.1825], ["C", "4a", 0.0829, 0.4627, 0.2919], ["C", "4a", 0.1336, 0.1978, 0.3237], ["C", "4a", 0.1394, 0.4736, 0.81], ["C", "4a", 0.1651, 0.4051, 0.3457], ["C", "4a", 0.1866, 0.0573, 0.6255], ["C", "4a", 0.2156, 0.1317, 0.6927], ["C", "4a", 0.2749, 0.466, 0.8797], ["C", "4a", 0.3003, 0.4112, 0.4123], ["C", "4a", 0.3554, 0.4757, 0.4295], ["C", "4a", 0.4597, 0.2993, 0.1079], ["H", "4a", 0.019, 0.2365, 0.7515], ["H", "4a", -0.003, 0.2663, 0.0294], ["H", "4a", 0.1216, 0.3553, 0.3336], ["H", "4a", 0.201, 0.1427, 0.828], ["H", "4a", 0.1976, 0.0453, 0.4867], ["H", "4a", 0.2564, 0.0248, 0.774], ["H", "4a", 0.3213, 0.1446, 0.7557], ["H", "4a", 0.3165, 0.416, 0.8904], ["H", "4a", 0.3509, 0.2851, 0.0125], ["H", "4a", 0.3643, 0.3665, 0.4512], ["H", "4a", 0.4756, 0.3498, 0.1831], ["H", "4a", 0.4767, 0.0423, 0.7368], ["O", "4a", 0.0455, 0.0456, 0.5473], ["O", "4a", 0.0709, 0.0666, 0.0168], ["O", "4a", 0.2448, 0.2094, 0.1532], ["O", "4a", 0.3224, 0.1342, 0.4267], ["N", "4a", 0.1222, 0.176, 0.4972], ["N", "4a", 0.2396, 0.179, 0.3011], ["N", "4a", 0.4431, 0.2558, 0.7634], ["Br", "4a", 0.0275, 0.3949, 0.7355]], "relaxed_in": "r²SCAN+rVV10", "starting_structure": "a measured one from the Crystallography Open Database"}, "ground_state": {"method": "r²SCAN+rVV10", "program": "dft", "energy_above_hull_meV_per_atom": 363, "magnetic_order": "none"}, "notes_on_the_results": {"notes": ["Without the coupling, neither edge is a threefold level that lies clear of the other bands, so no split-off energy is given.", "Spins at the valence edge: the band's two branches lie 19 meV apart. The edge lies 0.135 Å⁻¹ from the zone-boundary point k = (1, 0, −0.5), where time reversal makes them meet, and 15 meV higher than the band there. The mean of the two branches is higher at the edge too, and without the coupling the edge already lies 0.13 Å⁻¹ from that point. So it has been moved by something besides the splitting, and no linear coefficient describes it. Close to that point the band's branches part by 2αk, with α of 0.25 eV Å roughly along [0 0 1] and next to nothing across it, which doesn't count as the edge's.", "Spins at the conduction edge: the band's two branches lie within 1 meV of each other. Near the zone-boundary point k = (0.5, 0.5, −0.5) they have no splitting that is linear in k, or one with a coefficient under 0.05 eV Å."]}, "run_times": {"this_property": ["r²SCAN single point, 2 runs (66 atoms): 14 s (16 k-points) and 40 s (60 k-points) on 16 vCPUs (Intel Xeon).", "r²SCAN single point with band energies, 3 runs (66 atoms, 16 k-points): from 40 s (bands at 38 k-points) to 56 s (bands at 62 k-points) on 16 vCPUs (Intel Xeon), summing to 2.5 min.", "r²SCAN+SOC single point with band energies (66 atoms, 16 k-points, with a search for the band edges over many further k-points): 1.9 min on 16 vCPUs (AMD EPYC).", "Together these used 85 vCPU-minutes."]}}